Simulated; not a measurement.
{"material": "amorphous Si₀.₉Y₀.₁O₁.₉₅ on monolayer WS₂", "family": "amorphous insulators on monolayer channels", "design": {"channel": "WS2", "host": "Si", "guest": "Y", "share": 0.1, "nitrogen": 0}, "what": "one periodic stack of amorphous Si₀.₉Y₀.₁O₁.₉₅ and monolayer WS₂, with two interfaces", "formula": "W12Y4H8O86S24Si38", "method": "A stack is periodic, with one perfect trigonal prismatic sheet of 12 formula units between the two faces of a film of the insulator. The film was melted and quenched alone by the learned potential PET-MAD, with every mass set to 25 u, and four hydrogens on each face, which extra anions balance (two H₂O in an oxide). Restraints kept it within 21 Å, the anions apart, and each hydrogen on an anion near its face. That potential, with D3's dispersion, laid the sheet on the film and set the stack's height. Then r²SCAN+rVV10 relaxed its atoms for up to about eight steps at Γ, and r²SCAN at one other k-point lined up the sheet and the film's middle by the potentials at their atoms. The insulator's edges are medians over 6 cells of the glass alone, which PET-MAD quenched and r²SCAN relaxed. They are from PBE0 with 1/ε∞ of exact exchange, in one snapshot of PET-MAD's zero-point and 300 K vibrations. The sheet is cut from the 2H crystal, as r²SCAN+rVV10 relaxes that. Its edges are the free sheet's in HSE06, each moved as spin–orbit coupling moves r²SCAN's. The code is our DFT code, but for the crystal, the spin–orbit shifts and the glass's ε∞, which are VASP's.", "check_against_measurements": {"summary": "This method failed its check, against 20 barriers for holes by photoemission on MoS₂ and WS₂ of one or more layers. A change of insulator was 1.31 eV off (root mean square), where 0.5 was allowed and predicting no change gives 1.28. The values were 1.0 eV off, and the worst, one each of TiO₂ and ZnO, 2.5 eV. Three changes of channel on silica were 0.95 eV off, against 0.57. Six conduction edges by internal photoemission were from 0.4 eV too low to 1.4 eV too high. These figures are from before hydrogen was tethered to the anions in the melt. The channel's gap, which the barrier for electrons subtracts, is unchecked, as are the density, the permittivity and the bonds.", "properties": {}}, "caveats": ["The barriers rest on the dipoles of the film's faces, which the potential and the assumed amount of hydrogen set, and the standard errors leave that out. The potential feels no long-range field, and nothing keeps a film unpolarised. So a stack's barriers are for the film's middle, between faces whose own can differ by 2 eV. An insulator that is grown on a sheet may meet it quite differently, and its screening of the sheet's gap isn't included.", "A stack has a gap if r²SCAN gives it over 0.3 eV at its one k-point. The others are averaged in, and the mean is unsound if they are the majority.", "By our own rule, a cell is partly crystallised if its cations' strongest Bragg peak is over half a perfect crystal's. Glassy ones have 0.15 to 0.4 of it, and some lie between.", "The hybrid's gaps of these glasses can miss those of real films by about 2 eV either way. Silica's is 9.9 eV against a measured 8.9 (Afanas'ev and Stesmans, 2000).", "The quick quench leaves defects in some films, such as molecules of water, or silicon with under four anions."], "against_photoemission": "This very pair wasn't compared. In the check's SiO₂ on monolayer WS₂, the barrier for holes is 0.97 eV above one group's measured value. In the check's SiO₂ on multilayer WS₂, the insulator's conduction edge over the channel's valence edge is 0.59 eV above one group's measured value, and the barrier for holes is 0.85 eV above one group's measured value. This design may miss by another amount.", "this_stack": {"electron_barrier_ev": 2.079, "hole_barrier_ev": 4.694, "r2scan_gap_at_one_k_point_ev": 2.48}, "mean_of_all_stacks": {"electron_barrier_ev": 2.53, "hole_barrier_ev": 4.235, "percent_with_a_gap": 100.0}, "partly_crystallised": false, "strongest_bragg_peak_of_the_cations": 0.18, "closest_pair_across_without_hydrogen": {"atoms": "S–O", "angstrom": 3.06}, "hydrogens_on_no_anion": 0, "oxygens_with_two_or_more_hydrogens": 2, "silicons_with_under_four_anions": 0, "quench_ps": 13.8, "structure_from_learned_potential": {"lattice_angstrom": [[10.97, 0.0, 0.0], [-5.485, 9.5, 0.0], [0.0, 0.0, 27.029]], "sites_fractional": [["W", 0.1558, 0.67, 0.0491], ["S", 0.8235, 0.3365, 0.9922], ["S", 0.8221, 0.3382, 0.1069], ["W", 0.3226, 0.0036, 0.0492], ["S", 0.9895, 0.6695, 0.9908], ["S", 0.9881, 0.6694, 0.1067], ["W", 0.1562, 0.1704, 0.0493], ["S", 0.8239, 0.8385, 0.9906], ["S", 0.822, 0.8346, 0.105], ["W", 0.3226, 0.5042, 0.0488], ["S", 0.9907, 0.1717, 0.9921], ["S", 0.9892, 0.1695, 0.1074], ["W", 0.4892, 0.8368, 0.0493], ["S", 0.1554, 0.5033, 0.9913], ["S", 0.1568, 0.5046, 0.1072], ["W", 0.4891, 0.3372, 0.0482], ["S", 0.1569, 0.0045, 0.9912], ["S", 0.1554, 0.0029, 0.1069], ["W", 0.6548, 0.6698, 0.0475], ["S", 0.3221, 0.3371, 0.9909], ["S", 0.3239, 0.338, 0.1066], ["W", 0.8234, 0.0042, 0.049], ["S", 0.488, 0.6711, 0.9905], ["S", 0.4904, 0.6703, 0.1065], ["W", 0.6559, 0.1698, 0.0495], ["S", 0.323, 0.8371, 0.9914], ["S", 0.3223, 0.8371, 0.1071], ["W", 0.8223, 0.5043, 0.0486], ["S", 0.4903, 0.1697, 0.9912], ["S", 0.4897, 0.1721, 0.1066], ["W", 0.9902, 0.8364, 0.0485], ["S", 0.6561, 0.503, 0.9899], ["S", 0.6543, 0.5047, 0.1049], ["W", 0.9905, 0.3372, 0.0498], ["S", 0.6565, 0.0038, 0.9918], ["S", 0.657, 0.0038, 0.1072], ["Si", 0.1549, 0.6884, 0.6064], ["O", 0.9112, 0.4183, 0.7695], ["O", 0.0572, 0.4274, 0.5185], ["Si", 0.0718, 0.4097, 0.5792], ["O", 0.2764, 0.1114, 0.6268], ["Si", 0.3358, 0.5823, 0.6311], ["O", 0.0472, 0.3055, 0.2658], ["O", 0.4815, 0.7466, 0.339], ["O", 0.9379, 0.0392, 0.7514], ["O", 0.4465, 0.298, 0.8011], ["Si", 0.9079, 0.0811, 0.5957], ["O", 0.3262, 0.1073, 0.3218], ["O", 0.0371, 0.0511, 0.5997], ["Si", 0.344, 0.0206, 0.4476], ["Si", 0.7631, 0.5494, 0.693], ["O", 0.7469, 0.2066, 0.8839], ["O", 0.2168, 0.5689, 0.3712], ["O", 0.4558, 0.072, 0.4023], ["O", 0.6442, 0.2526, 0.7592], ["Y", 0.7589, 0.6344, 0.8139], ["O", 0.703, 0.5844, 0.644], ["Si", 0.5392, 0.3147, 0.7528], ["O", 0.0354, 0.5203, 0.6039], ["Si", 0.5481, 0.5493, 0.4987], ["O", 0.0912, 0.2852, 0.3586], ["Si", 0.2962, 0.9258, 0.5328], ["Si", 0.5692, 0.5366, 0.6082], ["Si", 0.5793, 0.8106, 0.4527], ["Si", 0.0718, 0.7628, 0.706], ["O", 0.1131, 0.6644, 0.7385], ["O", 0.1626, 0.9463, 0.5493], ["Si", 0.4667, 0.4037, 0.4085], ["O", 0.9982, 0.2692, 0.8489], ["O", 0.1424, 0.9228, 0.7201], ["Si", 0.7233, 0.0396, 0.6829], ["O", 0.73, 0.478, 0.2005], ["Si", 0.4037, 0.273, 0.3093], ["Si", 0.0707, 0.4173, 0.3696], ["O", 0.3162, 0.8694, 0.4765], ["O", 0.9646, 0.2478, 0.5915], ["O", 0.0383, 0.0694, 0.2945], ["O", 0.8263, 0.8986, 0.2159], ["O", 0.1255, 0.3608, 0.7605], ["Y", 0.1808, 0.6422, 0.4695], ["O", 0.7955, 0.4228, 0.6845], ["Si", 0.1309, 0.3902, 0.8195], ["O", 0.4483, 0.3824, 0.6242], ["O", 0.9551, 0.4726, 0.2362], ["O", 0.1857, 0.7401, 0.5481], ["Y", 0.9317, 0.8454, 0.2842], ["Si", 0.9327, 0.3543, 0.2761], ["O", 0.8089, 0.0033, 0.5489], ["Si", 0.1175, 0.8287, 0.388], ["Si", 0.7285, 0.0675, 0.5163], ["Si", 0.6578, 0.0641, 0.2864], ["Si", 0.0333, 0.5761, 0.7892], ["O", 0.6029, 0.7141, 0.4918], ["O", 0.5461, 0.2122, 0.6194], ["O", 0.5675, 0.5751, 0.2447], ["O", 0.6015, 0.0139, 0.6438], ["O", 0.6071, 0.9492, 0.4824], ["O", 0.7193, 0.7624, 0.3139], ["O", 0.2323, 0.4566, 0.5919], ["O", 0.3046, 0.7094, 0.6245], ["O", 0.3977, 0.473, 0.7584], ["Si", 0.7948, 0.3219, 0.7299], ["Si", 0.428, 0.2375, 0.6456], ["O", 0.5015, 0.3503, 0.3586], ["Si", 0.0013, 0.3074, 0.4741], ["O", 0.2498, 0.2197, 0.5405], ["Si", 0.1116, 0.2314, 0.3027], ["O", 0.7513, 0.8163, 0.8007], ["O", 0.9993, 0.818, 0.3537], ["Si", 0.2703, 0.2968, 0.4883], ["Si", 0.6559, 0.8376, 0.3447], ["Si", 0.3826, 0.6343, 0.3791], ["O", 0.7131, 0.4346, 0.8638], ["O", 0.9632, 0.6517, 0.8176], ["O", 0.4077, 0.9584, 0.5772], ["O", 0.4978, 0.634, 0.6159], ["O", 0.5891, 0.4874, 0.4504], ["O", 0.4136, 0.5096, 0.3902], ["O", 0.5483, 0.5398, 0.8451], ["O", 0.7704, 0.2267, 0.2755], ["O", 0.1896, 0.9711, 0.4248], ["O", 0.6519, 0.49, 0.7412], ["O", 0.2842, 0.3133, 0.2977], ["Si", 0.7823, 0.9567, 0.7737], ["Si", 0.2573, 0.403, 0.7237], ["O", 0.8966, 0.6932, 0.7119], ["O", 0.3417, 0.2706, 0.4397], ["O", 0.0957, 0.7553, 0.6456], ["O", 0.4125, 0.7184, 0.4336], ["O", 0.8421, 0.1883, 0.4802], ["O", 0.2604, 0.8566, 0.3549], ["O", 0.8466, 0.033, 0.8977], ["Si", 0.4159, 0.4308, 0.815], ["O", 0.2673, 0.3876, 0.8427], ["O", 0.2899, 0.5304, 0.6862], ["O", 0.5103, 0.0372, 0.3082], ["O", 0.629, 0.9754, 0.2347], ["O", 0.7798, 0.5455, 0.2843], ["O", 0.678, 0.8453, 0.4052], ["Si", 0.3887, 0.0152, 0.3462], ["O", 0.0703, 0.694, 0.4237], ["O", 0.9773, 0.7304, 0.225], ["O", 0.8413, 0.0228, 0.6496], ["O", 0.1115, 0.2532, 0.472], ["Si", 0.5545, 0.0794, 0.5991], ["O", 0.7583, 0.0644, 0.8093], ["O", 0.6696, 0.1367, 0.5547], ["O", 0.7179, 0.9989, 0.3264], ["O", 0.2204, 0.2667, 0.6923], ["Si", 0.8397, 0.1434, 0.8587], ["O", 0.6114, 0.5347, 0.5507], ["O", 0.5147, 0.3175, 0.264], ["O", 0.6713, 0.9276, 0.7267], ["O", 0.0215, 0.4089, 0.4278], ["O", 0.3847, 0.0928, 0.5016], ["Y", 0.067, 0.0539, 0.6941], ["O", 0.3739, 0.4649, 0.5], ["O", 0.9623, 0.4234, 0.3318], ["O", 0.1344, 0.5402, 0.8238], ["O", 0.809, 0.2001, 0.7025], ["Si", 0.1875, 0.0855, 0.5761], ["Si", 0.8795, 0.5678, 0.2336], ["Si", 0.6363, 0.4757, 0.2491], ["O", 0.448, 0.2412, 0.7041], ["H", 0.7528, 0.9231, 0.2206], ["H", 0.6113, 0.6529, 0.269], ["H", 0.6066, 0.01, 0.2053], ["H", 0.8039, 0.8438, 0.1859], ["H", 0.613, 0.3878, 0.8698], ["H", 0.9282, 0.0227, 0.8955], ["H", 0.7753, 0.243, 0.9171], ["H", 0.7393, 0.3617, 0.8634]]}, "structure_after_r2scan": {"lattice_angstrom": [[10.97, 0.0, 0.0], [-5.485, 9.5, 0.0], [0.0, 0.0, 27.029]], "sites_fractional": [["W", 0.0942, 0.6552, 0.0485], ["S", 0.7612, 0.3222, 0.9916], ["S", 0.7604, 0.3226, 0.1071], ["W", 0.2607, 0.9886, 0.0485], ["S", 0.9274, 0.655, 0.9903], ["S", 0.9275, 0.6554, 0.1062], ["W", 0.0941, 0.1555, 0.0491], ["S", 0.7606, 0.8221, 0.9903], ["S", 0.7597, 0.8198, 0.1055], ["W", 0.2606, 0.4886, 0.0486], ["S", 0.9277, 0.1574, 0.9915], ["S", 0.9277, 0.1554, 0.1075], ["W", 0.4272, 0.8216, 0.0486], ["S", 0.0935, 0.488, 0.9906], ["S", 0.0953, 0.4899, 0.1071], ["W", 0.4274, 0.3221, 0.0484], ["S", 0.0942, 0.9898, 0.9904], ["S", 0.0941, 0.9882, 0.1067], ["W", 0.5927, 0.6539, 0.0479], ["S", 0.2601, 0.3214, 0.9905], ["S", 0.2614, 0.3224, 0.1068], ["W", 0.7611, 0.9892, 0.0489], ["S", 0.4263, 0.655, 0.9902], ["S", 0.4276, 0.655, 0.1065], ["W", 0.5939, 0.1549, 0.0491], ["S", 0.2608, 0.8219, 0.9904], ["S", 0.2606, 0.8219, 0.1067], ["W", 0.7601, 0.4892, 0.0487], ["S", 0.428, 0.1551, 0.9906], ["S", 0.427, 0.1553, 0.1067], ["W", 0.928, 0.8219, 0.0482], ["S", 0.5937, 0.488, 0.9899], ["S", 0.5928, 0.4887, 0.1064], ["W", 0.9282, 0.3229, 0.0495], ["S", 0.5945, 0.9889, 0.9908], ["S", 0.5937, 0.9878, 0.107], ["Si", 0.1711, 0.6974, 0.6068], ["O", 0.9256, 0.4166, 0.7684], ["O", 0.0694, 0.4348, 0.5193], ["Si", 0.0836, 0.4176, 0.58], ["O", 0.2905, 0.1129, 0.6275], ["Si", 0.3481, 0.5863, 0.6319], ["O", 0.064, 0.309, 0.2671], ["O", 0.5052, 0.7571, 0.3383], ["O", 0.9473, 0.0381, 0.749], ["O", 0.4609, 0.2987, 0.8022], ["Si", 0.9244, 0.0901, 0.5945], ["O", 0.3503, 0.117, 0.321], ["O", 0.0559, 0.064, 0.5967], ["Si", 0.3662, 0.024, 0.4462], ["Si", 0.7763, 0.5555, 0.6951], ["O", 0.7541, 0.181, 0.8865], ["O", 0.2373, 0.5766, 0.3664], ["O", 0.4769, 0.0726, 0.4004], ["O", 0.6568, 0.2533, 0.7581], ["Y", 0.7707, 0.6373, 0.8222], ["O", 0.7116, 0.587, 0.6462], ["Si", 0.5548, 0.3194, 0.7539], ["O", 0.0494, 0.5297, 0.6047], ["Si", 0.5594, 0.5566, 0.5], ["O", 0.1142, 0.2918, 0.3593], ["Si", 0.3142, 0.9341, 0.532], ["Si", 0.5803, 0.5399, 0.6094], ["Si", 0.5953, 0.8172, 0.4524], ["Si", 0.0873, 0.7683, 0.7066], ["O", 0.1247, 0.6654, 0.7381], ["O", 0.1813, 0.9566, 0.5475], ["Si", 0.4807, 0.4116, 0.4093], ["O", 0.0051, 0.2676, 0.8474], ["O", 0.1594, 0.928, 0.7218], ["Si", 0.7394, 0.0436, 0.6811], ["O", 0.752, 0.4933, 0.2001], ["Si", 0.4258, 0.2831, 0.3096], ["Si", 0.0934, 0.4244, 0.3691], ["O", 0.3365, 0.8748, 0.4768], ["O", 0.9755, 0.2561, 0.5927], ["O", 0.0602, 0.0752, 0.2962], ["O", 0.8657, 0.9125, 0.2147], ["O", 0.1368, 0.3598, 0.7599], ["Y", 0.2004, 0.6486, 0.4711], ["O", 0.8084, 0.429, 0.685], ["Si", 0.1398, 0.3879, 0.819], ["O", 0.4591, 0.3848, 0.6244], ["O", 0.9707, 0.4758, 0.2374], ["O", 0.2022, 0.7486, 0.5485], ["Y", 0.9577, 0.8517, 0.284], ["Si", 0.949, 0.3574, 0.277], ["O", 0.8253, 0.0155, 0.5473], ["Si", 0.138, 0.8333, 0.387], ["Si", 0.7438, 0.0787, 0.5147], ["Si", 0.6781, 0.0675, 0.2875], ["Si", 0.0442, 0.5745, 0.7885], ["O", 0.6128, 0.7214, 0.4936], ["O", 0.561, 0.2171, 0.6213], ["O", 0.5874, 0.5879, 0.2447], ["O", 0.6206, 0.0186, 0.6408], ["O", 0.6246, 0.9588, 0.4804], ["O", 0.7456, 0.7803, 0.3123], ["O", 0.2439, 0.462, 0.5924], ["O", 0.3192, 0.7149, 0.6253], ["O", 0.4085, 0.4685, 0.7582], ["Si", 0.8073, 0.3242, 0.7289], ["Si", 0.441, 0.2415, 0.6466], ["O", 0.5187, 0.3572, 0.3602], ["Si", 0.0184, 0.3151, 0.4751], ["O", 0.2815, 0.2316, 0.5417], ["Si", 0.1324, 0.2374, 0.3034], ["O", 0.7568, 0.8034, 0.7931], ["O", 0.0145, 0.8202, 0.3551], ["Si", 0.2856, 0.3039, 0.4898], ["Si", 0.6793, 0.848, 0.3456], ["Si", 0.4018, 0.6442, 0.3775], ["O", 0.7233, 0.4191, 0.8616], ["O", 0.9711, 0.6473, 0.8166], ["O", 0.4238, 0.9663, 0.577], ["O", 0.5097, 0.638, 0.6165], ["O", 0.6008, 0.494, 0.4521], ["O", 0.4316, 0.5192, 0.3898], ["O", 0.5556, 0.5387, 0.8464], ["O", 0.7867, 0.2304, 0.2756], ["O", 0.2124, 0.9761, 0.4233], ["O", 0.6688, 0.4948, 0.7441], ["O", 0.3047, 0.3209, 0.2973], ["Si", 0.7912, 0.9503, 0.7709], ["Si", 0.2688, 0.4027, 0.7234], ["O", 0.9133, 0.7012, 0.7099], ["O", 0.3521, 0.2796, 0.4396], ["O", 0.1157, 0.7676, 0.646], ["O", 0.4293, 0.7277, 0.432], ["O", 0.8565, 0.2004, 0.4784], ["O", 0.2778, 0.8623, 0.3522], ["O", 0.8806, 0.0179, 0.8895], ["Si", 0.4257, 0.4291, 0.8155], ["O", 0.2754, 0.3837, 0.8419], ["O", 0.3027, 0.5328, 0.6869], ["O", 0.5251, 0.0363, 0.3047], ["O", 0.6582, 0.9732, 0.2379], ["O", 0.8029, 0.5614, 0.2839], ["O", 0.6966, 0.8444, 0.4062], ["Si", 0.4083, 0.0198, 0.3441], ["O", 0.0962, 0.6991, 0.4225], ["O", 0.0072, 0.7379, 0.2258], ["O", 0.8586, 0.0269, 0.6482], ["O", 0.1213, 0.2518, 0.4785], ["Si", 0.5712, 0.0877, 0.5983], ["O", 0.7669, 0.0506, 0.8098], ["O", 0.6831, 0.147, 0.5528], ["O", 0.7375, 0.0125, 0.3315], ["O", 0.2302, 0.2677, 0.6907], ["Si", 0.8541, 0.1306, 0.8584], ["O", 0.6231, 0.5401, 0.5518], ["O", 0.5393, 0.3329, 0.2651], ["O", 0.6826, 0.9298, 0.7241], ["O", 0.0544, 0.4193, 0.4284], ["O", 0.4058, 0.0996, 0.4995], ["Y", 0.08, 0.0534, 0.6934], ["O", 0.3846, 0.4739, 0.5003], ["O", 0.9768, 0.423, 0.3334], ["O", 0.1462, 0.5396, 0.8229], ["O", 0.8225, 0.204, 0.7005], ["Si", 0.207, 0.0941, 0.5759], ["Si", 0.9014, 0.5763, 0.2333], ["Si", 0.6586, 0.4907, 0.2488], ["O", 0.4612, 0.2496, 0.7051], ["H", 0.7928, 0.937, 0.2209], ["H", 0.633, 0.6701, 0.2669], ["H", 0.5982, 0.9725, 0.2117], ["H", 0.8358, 0.8534, 0.1856], ["H", 0.6238, 0.3611, 0.8678], ["H", 0.9558, 0.0542, 0.9132], ["H", 0.7675, 0.1983, 0.9215], ["H", 0.759, 0.3538, 0.863]]}, "definitions": "The barrier for holes is the channel's valence edge less the insulator's, and that for electrons is the insulator's conduction edge less the channel's. By our own rule, the glass's valence edge passes over one filled level for every 20 anions, which in oxides usually puts it 0.2 to 0.7 eV under the highest, and with nitrogen can put it further. Its conduction edge passes over up to as many empty levels that are spread over fewer than ten atoms.", "run_times": ["r²SCAN and HSE06 on the channel in our DFT code, 2 runs (3 to 12 atoms): 22 to 28 s each on 16 vCPUs (AMD EPYC, Intel Xeon).", "melt, quench and vibrations of the glass with PET-MAD, 6 runs (115 atoms): 2,351 to 2,452 s each on 4 vCPUs (AMD EPYC).", "r²SCAN relaxation of the glass in our DFT code, 6 runs (115 atoms): 103 to 440 s each on 16 vCPUs (AMD EPYC).", "levels of the glass in our DFT code, once with HSE06 and twice with dielectric-dependent PBE0, 6 runs (115 atoms): 226 to 365 s each on 16 vCPUs (AMD EPYC).", "melt and quench of the film with PET-MAD, 16 runs (136 atoms): 874 to 1,687 s each on 4 vCPUs (AMD EPYC, Intel Xeon).", "relaxation of the sheet on the film with PET-MAD and D3, 16 runs (172 atoms): 528 to 1,140 s each on 4 vCPUs (AMD EPYC).", "r²SCAN+rVV10 relaxation of the stack in our DFT code, 16 runs (172 atoms): 67 to 149 s each on 16 vCPUs (AMD EPYC, Intel Xeon)."]}